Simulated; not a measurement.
{"step": "TaCl* → Ta* + Cl*", "covered_by": "Cl*, 8 in the cell, or 5.2 a nm²", "face": "TaSi₂(10-12)", "about": "Part of a network of reactions for the thermal atomic layer deposition of TaSi2 on itself. The slab was cut from the crystal at rev-vdW-DF2's lattice (a = 4.800, c = 6.586 Å), and is 7.6 Å thick, with its lowest 52% of atoms held and Si outermost. In rev-vdW-DF2 it had the lowest surface energy of 24 endings of 6 low-index faces that aren't polar, each in its smallest cell, at chemical potentials midway between those of the film's equilibria with its two neighbouring solids. In rev-vdW-DF2's tests of this slab with Cl, CO and an adatom, a finer k-mesh than the energies' moved an energy of adsorption by up to 0.009 eV (0.6%), a wider cell (where the site was the same) by 0.01 eV (0.7%), and more held layers by 0.06 eV (3.8%), where the percentages are of those energies' mean size.", "method": "Plane-wave PAW DFT in our DFT code. rev-vdW-DF2 made the structures and vibrations, from starts that learned potentials proposed, and r²SCAN+rVV10, optB88-vdW and RPBE are single points on those structures. optB88-vdW is close kin to rev-vdW-DF2, so their agreement shows little. RPBE has no dispersion, so it binds large fragments too weakly, to the slab and to each other. A star marks what is adsorbed. Energies are electronic, with no zero-point energy unless they say so. PET-MAD ran with D3 dispersion. The slab is Ta27Si60, with its lowest 45 atoms held, in a cell of 1.53 nm² by 25 Å, with a dipole correction. Its k-mesh is 2×2 shifted for structures and 3×3 shifted for energies, which are extrapolated from a Gaussian smearing of 0.2 eV. Each energy had a search for lower electronic states. rev-vdW-DF2's also tested for a magnet, and the other methods have spin only where it found one. In a bond or a structure the slab's atoms are marked (s) and the layer's (l), and z is from the slab's highest atom under the layer alone. Atoms count as bonded within 1.22 times the sum of their covalent radii plus 0.1 Å, and hollows of different stacking aren't told apart. Wavenumbers are with the slab held still, so by the reduced mass the stretch of a bond to one of its atoms is too low, by up to about half where that atom is much the lighter. The layer is held still too, so the stretch of a heavy atom's bond to one of its light atoms can be several times too low. The layer's copies are spectators, and whatever the equation names is added to them. Every structure has that same count, which stay whole on the slab but are arranged anew, and its energy is taken against the layer alone, as its own search arranged it, which needn't be the lowest way. What is added can squeeze the spectators into the rest of a small cell, which can cost more than on a wide face at this coverage. Only a metal atom that is added, bare or in a complex, may bond to spectators, and not if one of its ligands is their like. Any other bond to one counts as another species, and so as another step. Whether such a layer would form, or last at a process's temperature, isn't tested here. Each reactant and product is at its lowest found, in a cell of its own with the whole layer.", "the_layer_alone_in_rev-vdW-DF2": {"copies_by_their_bonds": {"Cl to 1 Si and 1 Ta": 6, "Cl to 1 Si": 2}}, "search": "The learned potential PET-MAD began 36 scans and 80 guesses with the bonds half made, tried tops in 144 further arrangements of the spectators, and refined the lowest. DFT tried 2 of its lowest paths, and a lower one may exist. Moves between sites, of the spectators too, are taken to be faster than the step.", "known_errors": ["Against 15 barriers of small molecules on Ru, Rh, Ir and NiAl, derived from measurements (three are those of functionals that match molecular beams, one of them RPBE), the mean absolute error was 0.41 eV (46% of the mean size) in rev-vdW-DF2, 0.50 (55%) in r²SCAN+rVV10, 0.35 (39%) in optB88-vdW and 0.16 (18%) in RPBE. On average rev-vdW-DF2 put the 7 from the gas 0.56 eV (77%) too low, the 5 splittings on the surface 0.29 eV (31%) too low and the 3 recombinations 0.28 eV (22%) too high. In rev-vdW-DF2, 29 differences between them of over 0.2 eV (0.87 on average) were 58% off, and 86% had the right sign. So rev-vdW-DF2 missed our pass mark (0.2 eV and 25%, with differences under 50% off and 85% right in sign). RPBE met it. Trends between faces are barely tested. No measured case had a halogen, a precursor or a large ligand, or was on Mo or a silicide.", "In all 26 whole reactions that were checked against tabulated enthalpies (of metal halides, carbonyls and RuO₄), all four methods put the way from the gaseous precursor to the film too far uphill, by a mean 1.6 to 1.9 eV a molecule (47% to 57% of the mean size). Their spread doesn't show this error, and how it's shared among the steps is unknown.", "That check is of clean faces. Among spectators only two values were checked, water's binding among O on Ru and CO's barrier to burning among O on Rh (with 0.44 of a layer, against the measured 0.5), and the mean absolute error was 0.18 eV (20% of the mean size) in rev-vdW-DF2, 0.33 (37%) in r²SCAN+rVV10, 0.18 (21%) in optB88-vdW and 0.27 (30%) in RPBE. These are too few for a pass.", "A lower arrangement may exist. A fragment that is no step's reactant has seldom had such a start.", "Of 161 random states and tops on covered faces, a search twice as long from another seed found one lower by over 0.1 eV for 29 (18%), by 1.12 eV at most, and only a higher one for 25. It found one for 1 of the 2 that had none.", "In 14 random cases with no spin in the narrower cells, VASP's r²SCAN+rVV10 gave the saddles' heights over their two ends within 0.008 eV of this program's on average (1.0% of their mean size), and 0.04 eV at worst."], "outcome": "The top is a saddle that was converged on DFT's forces, with a negative curvature along its mode. DFT relaxations from its two sides gave the structures before and after it. Those could stop at 0.05 eV/Å, so either may be a shelf and no true minimum.", "top_above_the_reactants_eV": {"covered": {"rev-vdW-DF2": 3.44, "r²SCAN+rVV10": 3.76, "optB88-vdW": 3.47, "RPBE": 3.9, "range": "0.46 eV, 13% of their mean size (0.32 eV without RPBE)"}, "clean": {"rev-vdW-DF2": 1.61, "r²SCAN+rVV10": 1.75, "optB88-vdW": 1.62, "RPBE": 1.8}}, "top_above_the_products_eV": {"covered": {"rev-vdW-DF2": 1.9, "r²SCAN+rVV10": 1.94, "optB88-vdW": 2.02, "RPBE": 2.11, "range": "0.21 eV, 11% of their mean size (0.12 eV without RPBE)"}, "clean": {"rev-vdW-DF2": 0.36, "r²SCAN+rVV10": 0.44, "optB88-vdW": 0.33, "RPBE": 0.34}}, "reaction_energy_eV": {"covered": {"rev-vdW-DF2": 1.55, "r²SCAN+rVV10": 1.82, "optB88-vdW": 1.45, "RPBE": 1.79, "range": "0.37 eV, 22% of their mean size (0.37 eV without RPBE)", "signs": "agree"}, "clean": {"rev-vdW-DF2": 1.25, "r²SCAN+rVV10": 1.31, "optB88-vdW": 1.29, "RPBE": 1.46}}, "rise_of_the_top_from_the_clean_face_eV": {"rev-vdW-DF2": 2.19, "r²SCAN+rVV10": 2.43, "optB88-vdW": 2.13, "RPBE": 2.44, "range": "0.31 eV, 13% of their mean size (0.30 eV without RPBE)", "signs": "agree"}, "rates": {"about": "By transition-state theory, at kT/h over the highest in free energy of the top and the two sides, with no tunnelling, diffusion or count of equivalent paths. Where two fragments meet, a constant is per site, and is to be multiplied by both coverages. The adsorbate's atoms vibrate harmonically on a rigid slab, with imaginary modes and those under 50 cm⁻¹ raised to that, which understates the entropy of what is loosely bound. They leave out the layer's own vibrations and the entropy of its arrangements.", "°C": [200, 300, 400], "forward": {"rev-vdW-DF2_zero_point_change_to_the_top_eV": -0.01, "rev-vdW-DF2_prefactor_over_the_top_at_300_°C_per_s": "1.2e+12", "log10_rate_constant_per_s": {"rev-vdW-DF2": [-24.5, -18.1, -13.6], "r²SCAN+rVV10": [-27.9, -21.0, -16.0], "optB88-vdW": [-24.8, -18.4, -13.8], "RPBE": [-29.4, -22.1, -17.0], "range": [4.9, 4.0, 3.4], "range_without_RPBE": [3.4, 2.9, 2.4]}}, "backward": {"rev-vdW-DF2_zero_point_change_to_the_top_eV": 0.0, "rev-vdW-DF2_prefactor_over_the_top_at_300_°C_per_s": "1.4e+12", "log10_rate_constant_per_s": {"rev-vdW-DF2": [-8.0, -4.5, -2.0], "r²SCAN+rVV10": [-8.5, -4.9, -2.4], "optB88-vdW": [-9.3, -5.6, -2.9], "RPBE": [-10.3, -6.4, -3.6], "range": [2.3, 1.9, 1.6], "range_without_RPBE": [1.3, 1.1, 0.9]}}}, "in_rev-vdW-DF2": {"apart": {"TaCl*": "Ta to 5 Si and 2 Ta", "Ta*": "Ta to 4 Si and 2 Ta", "Cl*": "Cl to 1 Si"}, "along_the_path": {"before": {"eV_against_the_top_on_the_structures_mesh": -2.26, "parting_Ta1–Cl2_Å": 2.29, "bonded": "Ta to 5 Si and 2 Ta"}, "top": {"eV_against_the_top_on_the_structures_mesh": 0.0, "parting_Ta1–Cl2_Å": 4.05, "bonded": "Ta to 5 Si and 2 Ta; Cl to 1 Si and 1 Ta"}, "after": {"eV_against_the_top_on_the_structures_mesh": -0.04, "parting_Ta1–Cl2_Å": 4.15, "bonded": "Ta to 5 Si and 2 Ta; Cl to 1 Si and 1 Ta"}}, "at_the_top": {"bonds_to_the_slab_Å": {"Ta1–Si(s)": [2.49, 2.51, 2.57, 2.58, 2.65], "Ta1–Ta(s)": [3.17, 3.19], "Cl2–Si(s)": [2.26], "Cl2–Ta(s)": [2.66]}, "bader_charge_e": 0.04, "bader_charges_e": {"Ta1": 0.7, "Cl2": -0.66}, "work_function_eV": {"the_layer_alone": 4.99, "with_it": 4.97}, "wavenumbers_cm-1": "92 95 136 142 155 231", "to_the_nearest_spectators_Å": ["Cl2–Cl(l) 3.31", "Cl2–Cl(l) 3.69", "Cl2–Cl(l) 3.71"], "structure_Å": "Ta1 0.00 0.00 0.68; Cl2 1.02 3.81 1.58; Si(s) -0.28 0.21 -1.78; Ta(s) 0.52 2.75 -0.81; Ta(s) -2.66 -0.74 -0.91; Si(s) 1.57 -1.33 -0.85; Si(s) 2.31 0.89 -0.06; Si(s) -0.81 -2.39 -0.11; Si(s) -1.83 1.58 -0.01; Si(s) 1.51 5.11 -0.21; Cl(l) 3.11 6.38 1.58; Cl(l) -0.68 7.04 1.01; Cl(l) 4.45 2.41 1.47"}}, "doubts": ["Some of these results are doubtful; see the notes after them."], "notes_on_the_results": {"doubts": ["Ta*, with the layer, moves an atom of the slab by about 1.1 Å, so it doesn't simply lie on the face as that was cut.", "On a rigid slab the saddle has no imaginary mode, so its lowest one is left out of the rates.", "The top, with the layer, moves an atom of the slab by about 0.89 Å, so it doesn't simply lie on the face as that was cut.", "In rev-vdW-DF2 the minimum just after the top is shallow, and lies about 1.85 eV above the products' own states. The way on from there wasn't followed, so the barrier may be too low."]}, "run_times": ["a search for a fragment's layers with the learned potential PET-MAD (108 atoms): 3,490 s on 16 vCPUs (AMD EPYC).", "anneals by molecular dynamics, and relaxations with a learned potential, and not DFT (95 atoms): 142 s on one shared H100.", "relaxations with a learned potential, and not DFT (95 atoms): 2 s on one shared H100.", "rev-vdW-DF2 relaxation of a slab in our DFT code, 5 runs (95 atoms): 127 to 233 s each on 16 vCPUs (AMD EPYC).", "rev-vdW-DF2 single point on a slab in our DFT code, with a search for lower electronic states, 3 runs (95 to 97 atoms): 34 to 480 s each on 16 vCPUs (AMD EPYC).", "a search for a fragment's poses with the learned potential PET-MAD (89 atoms): 230 s on 16 vCPUs (AMD EPYC).", "a search for a step's saddles with the learned potential PET-MAD, 2 runs (89 to 97 atoms): 1,241 to 1,588 s each on 16 vCPUs (AMD EPYC, Intel Xeon).", "a search for a fragment's poses among spectators with the learned potential PET-MAD (97 atoms): 363 s on 16 vCPUs (AMD EPYC).", "rev-vdW-DF2 search for a saddle and its ends in our DFT code, with the learned potential PET-MAD choosing the steps (97 atoms): 1,028 s on 16 vCPUs (AMD EPYC).", "r²SCAN+rVV10 single point on a slab in our DFT code, with a search for lower electronic states, 2 runs (95 to 97 atoms): 240 to 574 s each on 16 vCPUs (AMD EPYC, Intel Xeon).", "optB88-vdW single point on a slab in our DFT code, with a search for lower electronic states, 2 runs (95 to 97 atoms): 77 to 96 s each on 16 vCPUs (AMD EPYC).", "RPBE single point on a slab in our DFT code, with a search for lower electronic states, 2 runs (95 to 97 atoms): 75 to 77 s each on 16 vCPUs (AMD EPYC, Intel Xeon).", "rev-vdW-DF2 force constants of an adsorbate by finite differences in our DFT code (97 atoms): 510 s on 16 vCPUs (Intel Xeon)."]}